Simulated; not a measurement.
{"material": "amorphous Si₈₄Sr₁₆ oxynitride with 74% N", "family": "silicate glasses and oxynitrides", "design": {"base": "Si", "second": "Sr", "second_percent": 16, "third": null, "third_percent": 0, "fourth": null, "fourth_percent": 0, "nitrogen": 74}, "nominal_atomic_percent": {"N": 42.42, "O": 14.9, "Si": 35.85, "Sr": 6.83}, "method": "The learned potential PET-MAD-S 1.6 cooled 6 melts of about 102 atoms (starting temperature 4000 to 4300 K) at 88 to 94 K/ps, with its pressure corrected to DFT's, to 45% of their starting temperature, and then to 300 K in a few ps. r²SCAN+rVV10 then relaxed each glass's atoms and volume at 0 K. Springs kept the hot anions from pairing. So fast a quench leaves more disorder than a real glass has, and the composition may really crystallise or unmix. VASP then calculated the cells in r²SCAN+rVV10 at one k-point, without spin. A cell counts as relaxed if no force is over 0.15 eV/Å. A learned potential proposes how the ions follow a strain or a field, and directions in which it slides are pinned. That can leave one cell's modulus a fifth too high. The moduli are Voigt's averages, an upper bound. Neighbours are counted within 1.32 times the cation's usual distance to its three nearest anions, and their means are over the cations. The mean bond length averages each kind of bond's median. The formation energy is from the elements' crystals and molecules, whose runs had their own cutoff and k-meshes, with no correction. The electrons' responses are plain r²SCAN's. The spectrum is of independent electrons on a finer mesh, with the empty bands raised by HSE06's shift. Tauc's line is fitted where α is 30,000 to 200,000 per cm, and no gap is given where it ends well below the cells' lowest transitions. The index is at 633 nm, from ε∞ in a finite field, with that spectrum's dispersion.", "check_against_measurements": {"summary": "Against measurements on dense films and bulk glasses of oxides and oxynitrides, this method's mean error, and its root-mean-square error in a change, were: density 1% low and 5% (45 cases); Young's modulus 18% low and 21% (29 cases); index 1% high and 3% (34 cases); dielectric constant κ 3% low and 37% (76 cases); Tauc gap 13% low and 23% (31 cases, and 1 with no value). Over amorphous materials of all sorts, they were 1% high and 2% for 50 bond lengths, and 1% high and 13% for 53 coordination numbers. No formation energy or thermal conductivity was compared.", "properties": {"density": {"bar": "met", "least_change_taken_as_resolved": "12%"}, "Young's modulus": {"bar": "missed, with an error in a change of 21% (23% among films), against a bar of 11% and 64% for predicting no change", "least_change_taken_as_resolved": "26%"}, "refractive index": {"bar": "missed, with an error in a change of 4.1% among films, against a bar of 3.5% and 19% for predicting no change", "least_change_taken_as_resolved": "7%"}, "dielectric constant κ": {"bar": "missed, with an error in a change of 37% (45% among films), against a bar of 15% and 90% for predicting no change", "least_change_taken_as_resolved": "57%"}, "Tauc gap": {"bar": "missed, with an error in a change of 23%, against a bar of 9% and 39% for predicting no change", "least_change_taken_as_resolved": "26%"}, "mean bond length": {"bar": "missed, with an error in a change of 2.7% among films, against a bar of 2% and 22% for predicting no change", "least_change_taken_as_resolved": "4%"}, "mean coordination number": {"bar": "missed, with an error in a change of 13% (15% among films), against a bar of 10% and 69% for predicting no change", "least_change_taken_as_resolved": "17%"}}}, "density_g_per_cm3": {"mean": 3.181, "standard_error": 0.024, "cells": 6}, "youngs_modulus_gpa": {"mean": 151.526, "standard_error": 5.756, "cells": 6}, "refractive_index": {"mean": 1.905, "standard_error": 0.007, "cells": 4}, "static_dielectric_constant": {"mean": 9.095, "standard_error": 0.236, "cells": 4}, "tauc_gap_ev": {"mean": 4.364, "standard_error": 0.156, "cells": 4}, "mean_coordination": {"mean": 4.466, "standard_error": 0.024, "cells": 6}, "mean_bond_length_angstrom": {"mean": 1.982, "standard_error": 0.006, "cells": 6}, "formation_energy_ev_per_atom": {"mean": -1.595, "standard_error": 0.015, "cells": 6}, "reuss_lower_bound_on_youngs_modulus_gpa": 145.375, "neighbours": {"N": {"Si": {"number": 2.673, "median_distance_angstrom": 1.732}, "Sr": {"number": 0.785, "median_distance_angstrom": 2.765}}, "O": {"Si": {"number": 1.913, "median_distance_angstrom": 1.656}, "Sr": {"number": 1.033, "median_distance_angstrom": 2.736}}, "Si": {"N": {"number": 3.159, "median_distance_angstrom": 1.732}, "O": {"number": 0.8, "median_distance_angstrom": 1.656}}, "Sr": {"N": {"number": 4.857, "median_distance_angstrom": 2.765}, "O": {"number": 2.262, "median_distance_angstrom": 2.736}}}, "spectrum": {"note": "Near and below the gap it includes the defect states that so fast a quench leaves.", "photon_energy_ev": [3.4, 3.9, 4.4, 4.9, 5.4, 5.9, 6.4, 6.9, 7.4], "epsilon_2": [0.0, 0.016, 0.062, 0.172, 0.369, 0.754, 1.115, 1.703, 2.374]}, "notes_on_the_results": {"remarks": ["HSE06's highest filled and lowest empty levels at Γ, which may be a defect's, lie 3.77, 3.80, 3.87, 3.82 eV apart in the cells. It puts the six levels on each side of the gap 0.91 eV further apart, on average, than r²SCAN does.", "Tauc's line is fitted to the cells' mean r²SCAN spectrum of independent electrons, raised by that much, where α is 30,000 to 200,000 cm⁻¹. α first reaches 10,000 cm⁻¹ at 4.65 eV and 100,000 cm⁻¹ at 5.90 eV.", "The cells' own indices are 1.919, 1.914, 1.900, 1.887, and those cells' mean density is 3.203 g/cm³."]}, "run_times": ["melt and quench on the learned potential PET-MAD-S 1.6 (with VASP's single points, to correct its pressure), 6 runs (101 to 103 atoms): 3,390 to 4,184 s each on 4 vCPUs (Intel Xeon).", "r²SCAN+rVV10 relaxation in VASP, 6 runs (101 to 103 atoms): 363 to 1,553 s each on 16 vCPUs (AMD EPYC, Intel Xeon).", "r²SCAN response to a field in VASP, 4 runs (101 to 103 atoms): 918 to 1,222 s each on 16 vCPUs (AMD EPYC, Intel Xeon).", "r²SCAN+rVV10 force constants in VASP, 4 runs (101 to 103 atoms): 419 to 800 s each on 16 vCPUs (AMD EPYC, Intel Xeon).", "r²SCAN+rVV10 elastic constants in VASP, 6 runs (101 to 103 atoms): 808 to 1,612 s each on 16 vCPUs (AMD EPYC).", "HSE06 levels in VASP, 4 runs (101 to 103 atoms): 151 to 218 s each on 16 vCPUs (AMD EPYC).", "r²SCAN optical spectrum in VASP, 4 runs (101 to 103 atoms): 521 to 800 s each on 16 vCPUs (AMD EPYC)."]}